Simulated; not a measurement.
{"formula": "Na2MnZr2S6", "space_group": "C2/m", "property": "electric field gradients and quadrupole couplings", "method": {"name": "r²SCAN", "program": "dft", "known_error": "In our tests on 74 crystals, none a known magnet or with a U, 83 quadrupole couplings lay typically 10% from the measured ones, but small ones can be far off, and in four salts with nearly degenerate d orbitals Fe's Mössbauer splittings were mostly 1.6 to 3 times too large."}, "notes": ["The gradients are for atoms at rest. Vzz is the tensor's principal value of largest size. A coupling is the size of eQVzz/h, for the isotope's tabulated quadrupole moment Q (Stone, IAEA, INDC(NDS)-0833, 2021). A site's number counts its element's sites in the structure's order.", "The gradients are those of the magnetic state, whose order, uneven filling of the orbitals or slight distortion can give a site a gradient or an asymmetry that the structure's symmetry forbids. Where it makes a site's atoms differ, the largest is given. An NQR line leaves out the hyperfine field of that order, which would split it.", "The remaining notes are on the crystal's structure and ground state.", "r²SCAN can choose the wrong magnetic order, or give one to a crystal that really has none."], "caution": "The crystal's structure or ground state is in some doubt; see the notes after the results.", "structure": {"cell": {"a": 6.418, "b": 11.214, "c": 7.015, "beta": 107.5}, "sites": [["Na", "4g", 0, 0.1642, 0], ["Mn", "2c", 0, 0, 0.5], ["Zr", "4h", 0, 0.3337, 0.5], ["S", "4i", 0.2647, 0, 0.2865], ["S", "8j", 0.2398, 0.1705, 0.7157]], "relaxed_in": "r²SCAN", "starting_structure": "a calculated one from the Alexandria database"}, "values": {"sites": {"Na": {"Vzz_1e21_V_per_m2": -0.31, "asymmetry": 0.01, "Vzz_axis": "at 47° to its shortest bond (to S)", "isotope": "23Na", "quadrupole_coupling_size_MHz": 0.772, "highest_NQR_line_MHz": 0.386}, "Mn": {"Vzz_1e21_V_per_m2": -1.48, "asymmetry": 0.68, "isotope": "55Mn", "quadrupole_coupling_size_MHz": 11.8, "highest_NQR_line_MHz": 3.31}, "Zr": {"Vzz_1e21_V_per_m2": 0.35, "asymmetry": 0.56, "isotope": "91Zr", "quadrupole_coupling_size_MHz": 1.48, "highest_NQR_line_MHz": 0.421}, "S1": {"Vzz_1e21_V_per_m2": 0.99, "asymmetry": 0.48, "isotope": "33S", "quadrupole_coupling_size_MHz": 1.66, "highest_NQR_line_MHz": 0.86}, "S2": {"Vzz_1e21_V_per_m2": 1.19, "asymmetry": 0.43, "isotope": "33S", "quadrupole_coupling_size_MHz": 1.99, "highest_NQR_line_MHz": 1.02}}}, "ground_state": {"method": "r²SCAN", "program": "dft", "energy_above_hull_meV_per_atom": 1, "magnetic_order": "antiferromagnetic"}, "notes_on_the_results": {"notes": ["The remaining notes are on the crystal's structure and ground state.", "Without a U, the gap in r²SCAN of a compound with moments on an open d shell can be several times too narrow."]}, "run_times": {"this_property": ["r²SCAN single point with electric field gradients (22 atoms, 90 k-points, spin-polarised): 54 s on 16 vCPUs (Intel Xeon)."]}}